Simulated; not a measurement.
{"kind": "the pinning of a ferroelectric domain wall by a point defect", "material": "HfO₂", "phase": "the polar orthorhombic phase (Pca2₁), with its long axis a, its polar and spacer layers of oxygen stacked along b, and its polar axis c. Its non-polar parent is taken as the cubic fluorite", "condition": "on its own relaxed lattice", "wall": "180° wall on (010), with the tetragonal pattern reversed and the polar layers in register, which is locally Pbca", "domains": "B is A under the operation (a,b,−c) about a cation's site of the cubic fluorite. The tetragonal pattern is the oxygen columns' alternating shift along a.", "route": "As the wall moves, each oxygen stays within its own tetrahedron of cations. A layer at the wall can shear into the monoclinic phase, which may be lower, and isn't counted as a form of this wall.", "defect": "Gd in place of Hf, with a charge of −1", "site": "at (0, 0, 0) of the non-polar parent's cell", "method": "Plane-wave PAW DFT at 0 K, with no applied field and no zero-point energy, in our DFT code, whose builds are named with the runs below. The main method is r²SCAN+rVV10, on whose forces the structures were relaxed. The periodic cell has 168 sites and two walls, and is 35 Å long. Its vectors are held at the clean cell's, midway through a step. The defect repeats every 7.3 Å along the wall, one to 53 Å², and every energy is for that area. A uniform background balances its charge, with no correction. Its images make a charged sheet, whose field can attract a wall that is more polarisable than a domain. One wall was put at 4 places, 5.0 Å apart. At each, the defect began on its own site, wherever the switching had carried that, and its diffusion wasn't searched. Deep in a domain the defect lies 11.3 Å or more from either wall. Each time DFT relaxed it, the learned potential PET-MAD then relaxed 11 shaken copies, and DFT tried the lowest other forms that it found, and those from the wall's other places, if any. PET-MAD also relaxed up to 10 starts each time with one nearby oxygen moved by about 1 Å. DFT tried up to three low forms from those, and any like forms from the other places, short of a hop, which lowered none of the structures. A wall's stated distance leaves out any slide or lean of under a fifth of a step. At its lowest place, the host's moves and any empty site count from a clean cell whose wall lies only about there, which can shift them by 0.1 Å or more. A climbing elastic band joins each place to the next. It began on the clean wall's path, and on another too where PET-MAD found a lower one from other orders of the moving rows. The values in r²SCAN, PBEsol, LDA and HSE06 are single points on the main method's structures, stretched to each one's own lattice, which tend to agree better than separate relaxations would. Our DFT code's energies are on a shifted 2×2×1 k-mesh, at a cutoff of 540 eV (510 in HSE06). Its search for lower electronic states was on for each of those points, which were closed shells, without spin. Gd's 4f shell is held in the core, as in a 3+ ion.", "numerical_checks": "For 55 cases in AlN, GaN and ZnO, a cell of 1.5 or 2 times the area, with longer columns, changed 54 bindings by 0.012 eV on average (7% of their mean size, and 0.15 eV at most, though some under 0.04 eV rose by half or more), and one by 0.22 eV, or 46% (GaN's N vacancy with a charge of +3, which took another form in the wider cell). But the barrier through the defect, less the clean wall's, fell in 46 of the 47 that have one, on average by about 100% of its mean size, and in nine enough to change its sign. For three defects in PbTiO₃, at 2.25 times the area, those two changes were 27% and 87%. For six at HfO₂'s Pbca wall, at twice the area, they were 7% and 104%, and for a charged vacancy the second changed sign. At another of HfO₂'s (010) walls three bindings fell by 8 to 38%, most for a charged vacancy that had held the wall partway through a step. So barriers, and such bindings, hold only for the cell that is named. Other walls of fluorites, and the niobates, hadn't been compared so. In 16 cases VASP's bindings on the same structures differed by 4% on average. Three times as many shaken copies changed none of 15 defects in AlN, HfO₂ and PbTiO₃ by over 1 meV, but shakes can miss a lower form altogether. Only fluorites can have had such starts, and the method says if they did. ", "series": ["The 180° wall on (010), with the tetragonal pattern reversed and the polar layers in register, which is locally Pbca, moving so that each oxygen stays within its own tetrahedron of cations, in HfO₂, on its own relaxed lattice, with a defect at (0, 0, 0) of the non-polar parent's cell, in a supercell of 168 sites, changing the defect", "The 180° wall on (010), with the tetragonal pattern reversed and the polar layers in register, which is locally Pbca, moving so that each oxygen stays within its own tetrahedron of cations, with Gd in place of a cation, with a charge of −1, at (0, 0, 0) of the non-polar parent's cell, in a supercell of 168 sites, changing the crystal"], "lab_check": "No measured wall energy, barrier or binding energy was found for HfO₂ or ZrO₂, so these values are unchecked. Of the first twelve 180° walls calculated in Hf₀.₅Zr₀.₅O₂, the main method's lowest is the one that is locally Pbca, which is the one that has been imaged (PMC8814215). That is a weak test, since earlier calculations agree. A preprint's line scans find more La at two of HfO₂'s walls than in the domains (arXiv:2603.15041), and our mark, set beforehand, was that La paired with a vacancy binds by over 0.05 eV at more than half of the walls. It does so at four of the six that were calculated, one of them by only 0.07 eV, and the other two give no binding, since the vacancy hops. That too is weak, as it tests only a sign, and our rule for telling a hop was settled after those runs.", "frame": "The wall lies in the xy plane, with the domain A above it and B below, and a step moves it upwards, so that B grows. From the non-polar parent, A's cations are shifted against its anions towards +x, and B's towards −x, and at a 90° wall both towards +z as well. A row is a line of atoms along x.", "meanings": "The binding energy is how far the lowest of the wall's places lies below the defect deep in the domain that it prefers. It's about zero or negative for a defect that repels the wall. The highest climb is the largest rise from any place to a later one as the wall passes, where steps beyond those calculated are taken to have the clean barrier.", "binding_energy_eV": {"r²SCAN+rVV10": 0.052, "r²SCAN": 0.054, "PBEsol": 0.048, "LDA": 0.045, "HSE06": 0.053}, "energy_deep_in_B_less_that_deep_in_A_eV": {"r²SCAN+rVV10": 0.0, "r²SCAN": 0.001, "PBEsol": 0.001, "LDA": 0.0, "HSE06": 0.0}, "clean_wall's_barrier_eV": {"r²SCAN+rVV10": 2.124, "r²SCAN": 2.063, "PBEsol": 1.937, "LDA": 1.975, "HSE06": 1.934}, "barrier_of_the_step_through_the_defect_upwards_and_downwards_eV": {"r²SCAN+rVV10": [2.036, 1.979], "r²SCAN": [1.975, 1.927], "PBEsol": [1.84, 1.788], "LDA": [1.841, 1.783], "HSE06": [1.824, 1.786]}, "highest_climb_to_pass_the_defect_upwards_and_downwards_eV": {"r²SCAN+rVV10": [2.323, 2.37], "r²SCAN": [2.249, 2.297], "PBEsol": [2.113, 2.156], "LDA": [2.168, 2.21], "HSE06": [2.117, 2.165]}, "agreement": "The methods agree on the sign of the defect's binding energy to the wall, and span 17% of the largest value. The methods agree on the sign of the barrier of the step through the defect, as the mean of its two directions, less the clean wall's, and span 31% of the largest value. The methods agree on the sign of the highest climb to pass the defect, in the harder direction, less the clean wall's barrier, and span 11% of the largest value.", "as_the_wall_passes": {"states": ["defect deep in A", "wall 8.8 Å below the defect", "top of band 1", "wall 3.7 Å below the defect", "top of band 2", "wall 1.3 Å above the defect", "top of band 3", "wall 6.3 Å above the defect", "defect deep in B"], "energies_eV": {"r²SCAN+rVV10": [0.0, -0.005, 2.317, -0.052, 1.983, 0.005, 2.225, 0.003, 0.0], "r²SCAN": [0.0, -0.005, 2.243, -0.054, 1.921, -0.006, 2.152, 0.003, 0.001], "PBEsol": [0.0, -0.004, 2.109, -0.048, 1.792, 0.004, 2.028, 0.003, 0.001], "LDA": [0.0, -0.004, 2.165, -0.045, 1.796, 0.013, 2.081, 0.003, 0.0], "HSE06": [0.0, -0.005, 2.112, -0.053, 1.771, -0.015, 2.02, 0.003, 0.0]}}, "in_r²SCAN+rVV10": {"clean_wall_energy_mJ_per_m2": -39, "single_domain": {"lattice_Å": {"a": 5.231, "b": 5.018, "c": 5.043}, "change_of_polarisation_as_the_wall_passes_by_Berry_phases_µC_per_cm2": 108.0}, "deep_in_A": {"Gd in place of Hf": {"distances_to_the_nearest_counter_ions_Å": [2.17, 2.25, 2.29, 2.32, 2.33, 2.33, 2.37, 3.14], "Bader_charge": 2.2}, "furthest_move_of_a_host_atom": "O, by 0.22 Å"}, "deep_in_B": {"Gd in place of Hf": {"distances_to_the_nearest_counter_ions_Å": [2.17, 2.25, 2.29, 2.32, 2.33, 2.33, 2.37, 3.14], "Bader_charge": 2.2}, "furthest_move_of_a_host_atom": "O, by 0.21 Å"}, "at_the_lowest_of_the_wall's_places": {"Gd in place of Hf": {"distances_to_the_nearest_counter_ions_Å": [2.18, 2.25, 2.29, 2.33, 2.33, 2.34, 2.37, 3.19], "Bader_charge": 2.2}, "furthest_move_of_a_host_atom": "O, by 0.22 Å"}}, "from_the_last_filled_level_to_the_first_empty_one_on_the_k-mesh_deep_in_A_deep_in_B_and_at_the_lowest_place_eV": {"about": "The charged sheet bends the bands across this cell, which can narrow these by 1 eV or more, and in a squat cell its images can widen them. So they're neither the crystal's gap nor a lone defect's level.", "r²SCAN+rVV10": [4.65, 4.65, 4.69], "HSE06": [5.73, 5.74, 5.78], "with_the_walls_and_no_defect": {"r²SCAN+rVV10": 5.1, "HSE06": 6.25}}, "structure_in_r²SCAN+rVV10": {"about": "The atoms within 3.9 Å of the defect at the lowest of the wall's places, in Å from it.", "atoms": ["Gd 0.000 0.000 0.000", "O 0.714 -0.785 -1.907", "O -1.326 -1.445 1.097", "O 0.723 1.942 -0.964", "O 1.303 -1.575 1.112", "O -2.058 0.577 -0.930", "O 1.310 1.202 1.514", "O -1.321 1.297 1.479", "O -1.813 -2.019 -1.672", "O 3.144 0.546 -0.921", "Hf 2.524 2.323 0.061", "Hf -2.538 2.318 0.059", "Hf 2.518 -0.295 2.375", "Hf -2.535 -0.294 2.373", "O 0.583 -3.331 -0.887", "Hf -0.021 -2.591 2.389", "O 0.665 -0.801 3.377", "Hf -0.001 2.667 2.360", "Hf -2.522 -0.302 -2.654", "Hf 0.028 -2.549 -2.675", "Hf 2.562 -0.318 -2.667", "Hf 0.023 2.680 -2.656", "Hf 2.506 -2.913 0.059", "Hf -2.520 -2.908 0.061"]}, "run_times": ["r²SCAN+rVV10 relaxation of the unit cell in our DFT code, with starts or steps proposed by the learned potential PET-MAD, and its Berry phases (12 atoms): 73 s on 8 vCPUs (AMD EPYC).", "r²SCAN+rVV10 relaxations and elastic bands of a clean wall in our DFT code, with starts or steps proposed by the learned potential PET-MAD and a rough term for long-range fields (84 atoms): 2,185 s on 16 vCPUs (AMD EPYC).", "r²SCAN+rVV10 single points in our DFT code, with a search for lower electronic states, 3 runs (84 to 168 atoms): 265 to 2,642 s each on 16 vCPUs (AMD EPYC, Intel Xeon).", "r²SCAN+rVV10 relaxations and elastic bands of the clean wall in the defect's cell, in our DFT code, with starts or steps proposed by the learned potential PET-MAD (168 atoms): 2,914 s on 16 vCPUs (AMD EPYC).", "r²SCAN+rVV10 relaxations of the defect with the wall at one place, in our DFT code, with starts or steps proposed by the learned potential PET-MAD, 6 runs (168 atoms): 292 to 712 s each on 16 vCPUs (AMD EPYC, AMD EPYC 9755, Intel Xeon).", "r²SCAN+rVV10 relaxations in our DFT code, where the defect's forms at the wall's places differed, from each other's: 4 s on 16 vCPUs (Intel Xeon 6975P-C).", "a search by the learned potential PET-MAD for forms of the defect with one anion moved far, and r²SCAN+rVV10 relaxations in our DFT code of any low ones, 6 runs: 72 to 191 s each on 16 vCPUs (AMD EPYC, AMD EPYC 9755, Intel Xeon).", "r²SCAN+rVV10 elastic bands of one step of the wall, in our DFT code, with starts or steps proposed by the learned potential PET-MAD, 3 runs (168 atoms): 1,614 to 4,465 s each on 16 vCPUs (AMD EPYC, Intel Xeon Platinum 8488C).", "r²SCAN+rVV10 elastic band in our DFT code, repeated with more images, with starts or steps proposed by the learned potential PET-MAD (168 atoms): 2,631 s on 16 vCPUs (Intel Xeon).", "r²SCAN relaxation of the unit cell in our DFT code, with starts or steps proposed by the learned potential PET-MAD, and its Berry phases (12 atoms): 61 s on 8 vCPUs (AMD EPYC).", "r²SCAN single points in our DFT code, with a search for lower electronic states, 2 runs (168 atoms): 803 to 1,467 s each on 16 vCPUs (AMD EPYC, Intel Xeon).", "PBEsol relaxation of the unit cell in our DFT code, with starts or steps proposed by the learned potential PET-MAD, and its Berry phases (12 atoms): 63 s on 8 vCPUs (AMD EPYC).", "PBEsol single points in our DFT code, with a search for lower electronic states, 2 runs (168 atoms): 190 to 1,449 s each on 16 vCPUs (Intel Xeon).", "LDA relaxation of the unit cell in our DFT code, with starts or steps proposed by the learned potential PET-MAD, and its Berry phases (12 atoms): 55 s on 8 vCPUs (AMD EPYC).", "LDA single points in our DFT code, with a search for lower electronic states, 2 runs (168 atoms): 209 to 1,224 s each on 16 vCPUs (AMD EPYC, Intel Xeon).", "HSE06 relaxation of the unit cell in our DFT code, with starts or steps proposed by the learned potential PET-MAD (12 atoms): 63 s on 8 vCPUs (AMD EPYC).", "HSE06 single points in our DFT code, with a search for lower electronic states, 2 runs (168 atoms): 111 to 211 s each on one H100."]}